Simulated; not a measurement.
{"formula": "BaMgTe2O7", "space_group": "Ama2", "property": "point defect", "of": {"defect": "N on O's site", "site": ["O", "4b", 0.25, 0.4857, 0.9641]}, "method": {"name": "r²SCAN supercell at one k-point, searched from several starting structures in PBEsol, corrected for its size, and set against HSE06's band edges", "program": "VASP 6.6.1, with our DFT code for the band edges and the permittivity, and pydefect 0.10.1 for the correction", "known_error": "Twenty-four acceptors' levels were 0.26 eV from measured ones on average, and mostly too deep; formation energies were 0.5 eV off for Schottky and Frenkel pairs, nearly all in halides, and a like calculation of neutral oxygen vacancies was 0.8 eV off."}, "notes": ["N₂ and O₂ are taken as no richer than at 1000 K and 1 bar, and all else is at 0 K.", "The remaining notes are on the crystal's structure and ground state.", "The gap in r²SCAN is typically 20 to 30% too narrow, by our tests."], "caution": "Some of these results are doubtful; see the notes after them.", "structure": {"cell": {"a": 5.579, "b": 15.279, "c": 7.324}, "sites": [["Ba", "4b", 0.25, 0.2088, 0], ["Mg", "4b", 0.25, 0.1175, 0.4856], ["Te", "4b", 0.25, 0.4221, 0.7383], ["Te", "4b", 0.25, 0.4263, 0.2553], ["O", "4a", 0, 0, 0.125], ["O", "4b", 0.25, 0.364, 0.4975], ["O", "4b", 0.25, 0.4857, 0.9641], ["O", "8c", 0.0057, 0.1439, 0.6879], ["O", "8c", 0.0061, 0.3444, 0.8089]], "relaxed_in": "r²SCAN", "starting_structure": "a measured one from the Crystallography Open Database"}, "values": {"host_band_gap_eV": 3.81, "stable_charges": [3, 2, 1, 0, -1], "transition_levels": [{"charges": "+3/+2", "above_valence_band_eV": 0.98, "below_conduction_band_eV": 2.83}, {"charges": "+2/+1", "above_valence_band_eV": 1.03, "below_conduction_band_eV": 2.79}, {"charges": "+1/0", "above_valence_band_eV": 1.73, "below_conduction_band_eV": 2.09}, {"charges": "0/-1", "above_valence_band_eV": 2.18, "below_conduction_band_eV": 1.63}], "formation_energy_with_fermi_level_at_valence_band_top_eV": {"+3": 0.32, "+2": 1.3, "+1": 2.32, "0": 4.05, "-1": 6.23}, "formation_energy_with_fermi_level_in_mid_gap_eV": 4.05, "growth_for_these_energies": {"favours_the_defect": "most", "chemical_potentials_from_elements_at_0_K_eV": {"N": -1.03, "O": -1.35}, "in_equilibrium_with": ["N₂ gas at 1000 K and 1 bar", "solid Ba₃Te₄O₁₁ from the Materials Project", "solid Mg₃TeO₆ from the Materials Project", "solid Mg₂Te₃O₈ from the Materials Project"]}, "unpaired_electrons": {"+3": 0, "+2": 1, "+1": 0, "0": 1, "-1": 0}, "capture_of_a_carrier": {"charge_before": -1, "captures": "hole", "zero_phonon_line_eV": 2.18, "relaxation_energy_eV": 1.22, "mean_phonon_energy_meV": 48, "huang_rhys_factor": 25.7, "classical_barrier_to_nonradiative_capture_eV": 0.19, "emission_peak_if_radiative_eV": 0.96, "emission_width_at_300_K_eV": 0.67}}, "ground_state": {"method": "r²SCAN", "program": "our DFT code", "energy_above_hull_meV_per_atom": 0, "magnetic_order": "none"}, "notes_on_the_results": {"notes": ["Charges from +3 to −1 were calculated, in a supercell of 88 atoms whose images lie 10.1 Å apart. There, at one mean-value k-point, away from Γ, VASP relaxed 17 defect structures with PBEsol, and then, with r²SCAN, the best at each charge that the defect held. A relaxation stops, often at its first step in the second functional, once it is predicted to gain under 4 meV more in the first or 8 meV in the second, and that gain is counted. One that runs out of steps may have up to 50 meV left. The size correction (after Kumagai and Oba) uses a static permittivity of 9.1 to 18.9 by axis. Of three sites it is on the one that is lowest at a charge of −1, by 0.65 and 1.04 eV in PBEsol. Its other charges were started only there, and on another site its levels may differ. Of the five sites that O has, only three were calculated.", "Aligned by the mean electrostatic potential, HSE06's valence-band top lies 0.85 eV below r²SCAN's, and its conduction-band bottom 0.30 eV above r²SCAN's, whose gap is 2.66 eV with the supercell's settings. These values leave out spin–orbit coupling, which hardly changes the ground state's gap. Unless it is said below, a deep level stays put while those edges move, so its depth changes by that edge's shift.", "At a charge of −1, it has 2 Te at 1.94 to 2.02 Å and 1 Mg at 2.05 Å, where O had 2 Te at 1.92 to 2.32 Å and 1 Mg at 2.02 Å. At a charge of 0, with one unpaired electron and 75% of the atoms' spin on one N, it has 2 Te at 2.00 to 2.26 Å and 1 Mg at 2.09 Å, where O had 2 Te at 1.92 to 2.32 Å and 1 Mg at 2.02 Å. At a charge of +1, it has 1 O at 1.44 Å, 1 Te at 2.09 Å and 1 Mg at 2.11 Å, where O had 2 Te at 1.92 to 2.32 Å and 1 Mg at 2.02 Å (of which 1 Te is now 2.53 Å away), and lies 0.6 Å off the site, and one O atom has moved 0.8 Å towards the defect's site. At a charge of +2, with one unpaired electron and 65% of the atoms' spin on one N, it has 1 O at 1.33 Å and 1 Mg at 2.16 Å, where O had 2 Te at 1.92 to 2.32 Å and 1 Mg at 2.02 Å (of which 2 Te are now 2.18 to 2.78 Å away), and lies 0.7 Å off the site, and one O atom has moved 0.8 Å towards the defect's site. At a charge of +3, it has 2 O at 1.40 Å, where O had 2 Te at 1.92 to 2.32 Å and 1 Mg at 2.02 Å (of which 1 Mg is now 2.24 Å away and 2 Te are now 2.26 to 3.26 Å away), and lies 1.2 Å off the site, and one O atom has moved 0.9 Å towards the defect's site.", "At a charge of −1 the defect can capture a hole from the valence-band top, which frees 2.18 eV. The atoms then move, by 3.0 amu^½ Å in mass-weighted distance, and give 1.22 eV to phonons, so the emission peaks at 0.96 eV. Of that relaxation, 0.33 eV is the correction for the cell's size, mostly for the ions' polarisation beyond it. The motion and its forces are only those within the cell. By the forces that set off that motion, the phonons' mean energy is 48 meV, and so the Huang–Rhys factor is 26. That makes the band 0.57 eV wide at half its height in the cold, and 0.67 eV at 300 K. The two states' parabolas cross 0.19 eV up, which is the classical barrier to capture without light. Any error in HSE06's gap passes into these energies. Stiff modes rule the phonons' mean energy, so the Huang–Rhys factor is a lower bound. The hole is taken from its band's edge, though by this method it first traps itself in this crystal, by 0.63 eV, which would lower the zero-phonon line by as much. In our tests in GaN, this method's emission peaks were 0.15 to 0.9 eV too low.", "The charge +2 is stable by only 0.02 eV, which is within this method's error, so it may not be stable at all. Only the nearest neighbours are listed, so longer bonds may be left out. HSE06 often makes so wide a gap too narrow, by a few tenths of an eV or, in the widest, by over 2 eV, so levels may lie further from one edge or both than is given, and one just inside the true gap may be missed. The edges' error also passes into the formation energies of charged states, and of those with a shallow or localised carrier."]}, "run_times": {"this_property": ["Our DFT code, r²SCAN single point (22 atoms, 36 k-points): 17 s on 4 vCPUs (AMD EPYC).", "Our DFT code, HSE06 single point with band energies (22 atoms, 36 k-points, bands at 1 k-point): 2.0 min on 16 vCPUs (AMD EPYC).", "Our DFT code, r²SCAN single point with band energies (22 atoms, 64 k-points, bands at 4 k-points): 23 s on 4 vCPUs (AMD EPYC).", "Our DFT code, r²SCAN DFPT Γ-point phonons, permittivity and Born charges with their ground state (22 atoms, 48 k-points, further k-points of its own for the field's response): 2.4 min on 16 vCPUs (AMD EPYC).", "pydefect, finite-size charge corrections, 19 runs: 2 to 3 s each on 4 vCPUs, summing to 44 s.", "Its runs, timed or not, include those on the perfect crystal, and any on an element, but not those behind its hull of competing phases."]}}